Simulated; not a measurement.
{"formula": "BaZrS3", "space_group": "Pnma", "property": "point defect", "of": {"defect": "interstitial Zr"}, "method": {"name": "HSE06 supercell at one k-point, with the atoms held where r²SCAN+rVV10 left them after a search in PBEsol, and corrected for its size", "program": "VASP 6.6.1, with our DFT code for the band gap and the permittivities, and pydefect 0.10.1 for the correction", "known_error": "This sort of defect wasn't checked systematically, but donors' levels deeper than 0.1 eV were 0.3 eV from measured ones on average, and anion vacancies' 0.5 eV."}, "notes": ["Charges from +4 to +2 were calculated, in a supercell of 60 atoms whose images lie 10.0 Å apart. There, at one mean-value k-point, away from Γ, VASP relaxed eight defect structures with PBEsol, and then, with r²SCAN+rVV10, the best at each charge that the defect held. A relaxation stops, often at its first step in the second functional, once it is predicted to gain under 4 meV more in the first or 8 meV in the second, and that gain is counted. One that runs out of steps may have up to 50 meV left. The size correction (after Kumagai and Oba) uses a static permittivity of 59 to 66 by axis.", "VASP then ran HSE06 on four of the defect's structures and on the perfect cell, with the atoms held. Those are the states that were stable in r²SCAN or might become so, with any other spin that lay lowest in PBEsol but that neither of the two could hold, and the hybrid hasn't tested any other charge. The valence-band top is the perfect cell's highest level, moved by r²SCAN's step from its k-point to the true top, and the gap of 1.8 eV is HSE06's by our DFT code.", "Only its likeliest places were calculated, so a lower one may have been missed. Only the nearest neighbours are listed, so longer bonds may be left out.", "The remaining notes are on the crystal's structure and ground state.", "The gap in r²SCAN+rVV10 is typically 20 to 30% too narrow, by our tests."], "caution": "Some of these results are doubtful; see the notes after them.", "values": {"host_band_gap_eV": 1.81, "stable_charges": null, "transition_levels": [{"charges": "+4/+3", "above_valence_band_eV": null, "below_conduction_band_eV": null}, {"charges": "+3/+2", "above_valence_band_eV": null, "below_conduction_band_eV": null}, {"charges": "+2/+1", "above_valence_band_eV": null, "below_conduction_band_eV": null}, {"charges": "+1/0", "above_valence_band_eV": null, "below_conduction_band_eV": null}]}, "structure": {"cell": {"a": 7.098, "b": 9.993, "c": 7.011}, "sites": [["Ba", "4c", 0.0467, 0.25, 0.4902], ["Zr", "4a", 0, 0, 0], ["S", "4c", 0.4951, 0.25, 0.5633], ["S", "8d", 0.2105, 0.533, 0.7105]], "relaxed_in": "r²SCAN+rVV10", "starting_structure": "a calculated one from the Materials Project"}, "ground_state": {"method": "r²SCAN+rVV10", "program": "our DFT code", "energy_above_hull_meV_per_atom": 0, "magnetic_order": "none"}, "notes_on_the_results": {"notes": ["As the Fermi level rises through the gap, the defect's charge seems to go from +4 to +3, then +2, then +1, then 0. (+4/+3) isn't settled: at a charge of +3, the study in r²SCAN, with self-interaction taken out, traps its electron, and the hybrid binds it less than that study does, and by under 0.6 eV if at all, on a structure from that study. Whatever that state's energy, the charges +4 and +2 cross 1.71 eV above the valence-band top and 0.10 eV below the conduction-band bottom. (+3/+2) isn't settled: at a charge of +3, the study in r²SCAN, with self-interaction taken out, traps its electron, and the hybrid binds it less than that study does, and by under 0.6 eV if at all, on a structure from that study. The charge of +2 may not be stable at all, since the state at a charge of +3 may lie lower. (+2/+1) is shallow: no supercell had that charge, and a hydrogen-like model with a calculated band mass of 0.36 free-electron masses binds it by under 0.01 eV. (+1/0) is shallow: no supercell had that charge, and a hydrogen-like model with a calculated band mass of 0.36 free-electron masses binds it by under 0.01 eV. No negative state was found to be stable in the gap.", "Counting from the valence-band top, the study from r²SCAN+rVV10's energies, in the same gap, has (+4/+3) at 1.48 eV; (+3/+2) not settled; (+2/+1) not settled; (+1/0) not settled. That study's energy at a charge of +3 isn't plain r²SCAN's, whose self-interaction tends to spread a carrier. The trapped electron's energy is taken from its orbital, as calculated in the same structure without that carrier. Not all of that study's levels are settled.", "At a charge of +4, it has 6 S at 2.36 to 2.68 Å, and one Ba atom has moved 0.8 Å away from it. At a charge of +2, it has 6 S at 2.41 to 2.80 Å, and one Ba atom has moved 0.8 Å away from it.", "With self-interaction taken out, the study in r²SCAN traps an electron 0.32 eV from the conduction-band bottom, at a charge of +3. Methods can differ by half an eV or more on such a carrier, even on one structure.", "Where Zr has a partly filled d or f shell, its levels are less sure, since its structures and spins come from semilocal functionals, and a hybrid too can misplace such a shell. No run was made at a charge of +1 and 0, so a deeper state there isn't ruled out. No run was made at a negative charge, since the search stops where PBEsol shows no level of the defect's own for more electrons, so such a state isn't ruled out.", "These further numbers aren't settled. A state at a charge of +3 isn't counted, since a carrier is bound less than in r²SCAN with its self-interaction taken out. If it is counted, then by HSE06's own states, at +4, +3 and +2, (+4/+3) lies 0.19 eV below the conduction-band bottom, and (+3/+2) lies 0.02 eV below the conduction-band bottom."]}, "run_times": {"this_property": ["Our DFT code, r²SCAN single point, 2 runs (20 atoms): 14 s (24 k-points) and 29 s (90 k-points) on 4 vCPUs (Intel Xeon 6975P-C).", "Our DFT code, r²SCAN single point with band energies, 4 runs (20 atoms): from 12 s (32 k-points, bands at 4 k-points) to 36 s (24 k-points, bands at 57 k-points) on 4 vCPUs, summing to 1.8 min.", "Our DFT code, HSE06 single point with band energies (20 atoms, 32 k-points, bands at 4 k-points): 2.2 min on 32 vCPUs (AMD EPYC).", "Our DFT code, r²SCAN DFPT Γ-point phonons, permittivity and Born charges with their ground state (20 atoms, 72 k-points, further k-points of its own for the field's response): 2.7 min on 16 vCPUs (AMD EPYC).", "pydefect, finite-size charge corrections, 21 runs: 2 to 6 s each on 4 vCPUs (AMD EPYC), summing to 61 s.", "Its runs, timed or not, include those on the perfect crystal, and the semilocal search for the defect's structures."]}}